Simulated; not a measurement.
{"step": "RuCl2(CO)3* + AlCl3* → RuCl(CO)3* + AlCl4*", "face": "RuAl(100)", "about": "Part of a network of reactions for the thermal atomic layer deposition of RuAl on itself. The slab was cut from the crystal at rev-vdW-DF2's lattice (a = 2.993 Å), and is 8.8 Å thick, with its lowest 57% of atoms held and Al outermost. In rev-vdW-DF2 it had the lowest surface energy of 8 endings of 5 low-index faces that aren't polar, each in its smallest cell, at chemical potentials midway between those of the film's equilibria with its two neighbouring solids. In rev-vdW-DF2's tests of this slab with Cl, CO and an adatom, a finer k-mesh than the energies' moved an energy of adsorption by up to 0.02 eV (0.9%), a wider cell (where the site was the same) by 0.02 eV (0.9%), and more held layers by 0.02 eV (1.2%), where the percentages are of those energies' mean size.", "method": "Plane-wave PAW DFT in our DFT code. rev-vdW-DF2 made the structures and vibrations, from starts that learned potentials proposed, and r²SCAN+rVV10, optB88-vdW and RPBE are single points on those structures. optB88-vdW is close kin to rev-vdW-DF2, so their agreement shows little, and RPBE has no dispersion, so it binds large fragments too weakly. A star marks what is adsorbed. Each fragment is alone in its cell on a clean face, where a film that grows is crowded and rough. Energies are electronic, with no zero-point energy unless they say so. The slab is Al72Ru54, with its lowest 72 atoms held, in a cell of 1.61 nm² by 27.5 Å, with a dipole correction. Its k-mesh is 2×2 shifted for structures and 3×3 for energies, which are extrapolated from a Gaussian smearing of 0.2 eV. Each energy had a search for lower electronic states. rev-vdW-DF2's also tested for a magnet, and the other methods have spin only where it found one. Wavenumbers are with the slab held still, so by the reduced mass the stretch of a bond to one of its atoms is too low, by up to about half where that atom is much the lighter. Reactants and products are each at their lowest found, and apart, from runs that aren't among those timed here. For a metal complex that any cycle doses, a whole silane, H2, O2, O3 and N2O, that is only among the forms in which it lands from the gas. Atoms count as bonded within 1.22 times the sum of their covalent radii plus 0.1 Å, and hollows of different stacking aren't told apart.", "search": "The learned potential PET-MAD began 18 scans and 40 guesses with the bonds half made, and refined the lowest, which it also tried at 24 other places. Another learned potential climbed from 32 copies of the lowest tops. DFT tried 1 of the lowest paths, and a lower one may exist. Moves between sites and conformers are taken to be faster than the step. One calculator jumped between all these structures, which is the likely cause of any warning on its trajectory's energy.", "known_errors": ["Against 15 barriers of small molecules on Ru, Rh, Ir and NiAl, derived from measurements (three are those of functionals that match molecular beams, one of them RPBE), the mean absolute error was 0.41 eV (46% of the mean size) in rev-vdW-DF2, 0.50 (55%) in r²SCAN+rVV10, 0.35 (39%) in optB88-vdW and 0.16 (18%) in RPBE. On average rev-vdW-DF2 put the 7 from the gas 0.56 eV (77%) too low, the 5 splittings on the surface 0.29 eV (31%) too low and the 3 recombinations 0.28 eV (22%) too high. In rev-vdW-DF2, 29 differences between them of over 0.2 eV (0.87 on average) were 58% off, and 86% had the right sign. So rev-vdW-DF2 missed our pass mark (0.2 eV and 25%, with differences under 50% off and 85% right in sign). RPBE met it. Trends between faces are barely tested. No measured case had a halogen, a precursor or a large ligand, or was on Mo or a silicide.", "In all 26 whole reactions that were checked against tabulated enthalpies (of metal halides, carbonyls and RuO₄), all four methods put the way from the gaseous precursor to the film too far uphill, by a mean 1.6 to 1.9 eV a molecule (47% to 57% of the mean size). Their spread doesn't show this error, and how it's shared among the steps is unknown.", "A random 162 steps were searched again on PET-MAD alone, about three times as hard and from another seed. In rev-vdW-DF2 its top was over 0.1 eV lower (about 14% of a typical barrier) in 24, and that much higher in 11. Only 10 of the lower ones were converged saddles that lead to the products, and those were at most 0.5 eV lower.", "As a test of the program alone, VASP made r²SCAN+rVV10 single points on the same structures for 1099 steps of smaller fragments without spin. Its barriers differed from our DFT code's by a mean 0.004 eV (0.6% of their mean size), and by at most 0.03."], "outcome": "On the lowest proposed path DFT couldn't converge this step's saddle, so the barrier is only an estimate, which may be too high or too low. The top is no stationary point: DFT relaxed it with its reacting coordinates held where PET-MAD's path was highest, and with springs on any other bond within the adsorbate that was about to part. ", "reaction_energy_eV": {"rev-vdW-DF2": -0.81, "r²SCAN+rVV10": -0.82, "optB88-vdW": -0.67, "RPBE": -0.36, "range": "0.46 eV, 69% of their mean size (0.15 eV without RPBE)", "signs": "agree"}, "in_rev-vdW-DF2": {"apart": {"RuCl2(CO)3*": "Ru to 1 Al; O to 1 Al; Cl to 1 Al (×2)", "AlCl3*": "Al to 4 Al and 1 Ru; Cl to 1 Al (×3)", "AlCl4*": "Al to 4 Al and 1 Ru; Cl to 1 Al (×4)", "RuCl(CO)3*": "Ru to 3 Al and 1 Ru; C to 4 Al and 1 Ru; O to 2 Al; Cl to 1 Al"}, "at_the_top": {"bonds_to_the_slab_Å": {"Ru1–Al(s)": [2.8, 2.96, 3.08], "C4–Al(s)": [2.53], "C6–Al(s)": [2.13], "Cl8–Al(s)": [2.29], "Cl9–Al(s)": [2.26], "Al10–Ru(s)": [2.48], "Al10–Al(s)": [2.69, 2.77, 2.8, 2.99], "Cl11–Al(s)": [2.49], "Cl12–Al(s)": [2.38], "Cl13–Al(s)": [2.63]}, "own_bonds_Å": {"Ru1–C2": 1.89, "C2–O3": 1.15, "Ru1–C4": 1.85, "C4–O5": 1.17, "Ru1–C6": 2.0, "C6–O7": 1.19, "Ru1–Cl9": 2.58, "Al10–Cl11": 2.24, "Al10–Cl12": 2.3, "Al10–Cl13": 2.23}, "bader_charge_e": -2.74, "bader_charges_e": {"Ru1": 0.46, "C2": 0.98, "O3": -1.09, "C4": 0.72, "O5": -1.13, "C6": 0.43, "O7": -1.12, "Cl8": -0.81, "Cl9": -0.74, "Al10": 2.12, "Cl11": -0.85, "Cl12": -0.86, "Cl13": -0.85}, "work_function_eV": {"clean": 3.39, "with_it": 4.63}, "d_band_centre_of_the_bonded_atoms_when_clean_eV": -1.23, "largest_move_of_a_slab_atom_Å": 0.5, "wavenumbers_cm-1": "37i 37 46 55 57 68 74 81 86 90 100 103 115 129 136 145 170 174 184 185 190 227 238 246 347 348 363 380 394 418 436 447 464 527 534 598 1743 1883 2017", "structure_Å": "Ru1 0.00 0.00 2.21; C2 0.14 0.09 4.09; O3 0.19 0.15 5.24; C4 -1.72 0.63 2.51; O5 -2.75 1.02 2.91; C6 -0.33 -1.97 2.15; O7 -0.91 -2.74 2.84; Cl8 0.98 2.86 2.24; Cl9 2.57 -0.17 2.36; Al10 2.42 6.60 1.73; Cl11 0.39 6.24 2.61; Cl12 2.55 8.77 2.50; Cl13 4.30 5.90 2.70; Al(s) -1.78 0.07 0.04; Al(s) 0.35 2.24 0.13; Al(s) 0.32 -2.06 0.12; Al(s) 2.50 0.05 0.11; Ru(s) 2.44 6.43 -0.74; Al(s) 2.45 8.76 0.12; Al(s) 4.72 6.38 0.15; Al(s) 0.16 6.40 0.14; Al(s) 2.41 4.13 0.06"}}, "notes": ["Whatever has over nine atoms other than H is in a wider cell than the rest. Each energy is taken against its own cell's clean slab."], "run_times": ["a search for a fragment's poses with the learned potential PET-MAD (135 atoms): 1,425 s on 16 vCPUs (AMD EPYC).", "a search for a step's saddles with the learned potential PET-MAD (139 atoms): 3,779 s on 16 vCPUs (Intel Xeon).", "rev-vdW-DF2 search for a saddle and its ends in our DFT code, with the learned potential PET-MAD choosing the steps (139 atoms): 2,862 s on 16 vCPUs (Intel Xeon).", "rev-vdW-DF2 relaxation of a slab in our DFT code (126 atoms): 84 s on 16 vCPUs (AMD EPYC).", "rev-vdW-DF2 single point on a slab in our DFT code, with a search for lower electronic states, 3 runs (126 to 139 atoms): 52 to 442 s each on 16 vCPUs (AMD EPYC).", "r²SCAN+rVV10 single point on a slab in our DFT code, with a search for lower electronic states, 2 runs (126 to 139 atoms): 234 to 325 s each on 16 vCPUs (AMD EPYC).", "optB88-vdW single point on a slab in our DFT code, with a search for lower electronic states, 2 runs (126 to 139 atoms): 91 to 116 s each on 16 vCPUs (AMD EPYC).", "RPBE single point on a slab in our DFT code, with a search for lower electronic states, 2 runs (126 to 139 atoms): 63 to 89 s each on 16 vCPUs (AMD EPYC).", "searches for saddles and their ends with a learned potential, and not DFT (139 atoms): 15 s on one shared H100.", "rev-vdW-DF2 force constants of an adsorbate by finite differences in our DFT code, 3 runs (139 atoms): 580 to 1,850 s each on 16 vCPUs (AMD EPYC, Intel Xeon)."]}